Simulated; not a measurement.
{"formula": "PuSe", "space_group": "R-3m", "property": "altermagnetism and spin splitting", "method": {"name": "r²SCAN", "program": "dft", "known_error": "Its classing of a given order agreed with a second analysis for all 137 antiferromagnets in our tests, so it is as sure as the calculated order and structure."}, "notes": ["These values belong to the calculated collinear order, which may well not be the real one, and another order would have others.", "The values leave out spin–orbit coupling.", "The remaining notes are on the crystal's structure and ground state.", "A partly filled 5f shell has several states in r²SCAN, and a calculation can end in one that is up to 0.1 eV per atom above the lowest, with another gap and another ranking of the magnetic orders. In our tests, r²SCAN's volumes for metals with moments on plutonium ran from 6% too small to 10% too large. An order of the 5f electrons can distort a crystal far more here than it really does: in our tests it strained a cubic one by 3.5%.", "The moments on plutonium are the spins alone, without the orbital moment, which opposes the spin and is usually as large or larger. The real moments on plutonium, and their order, may be quite different, and in many such metals they vanish. With five 5f electrons plutonium's real moment is about 1 μB at most, and with six it is zero, so a larger spin here doesn't mean a larger real moment.", "DFT can miss strong correlation in the 5f bands of plutonium, so the real states at the Fermi level may be quite different.", "r²SCAN can give a metal moments that are too large, or that the real one lacks, and can choose the wrong order."], "caution": "The crystal's structure or ground state is in some doubt; see the notes after the results.", "structure": {"cell": {"a": 4.072, "c": 10.668}, "sites": [["Pu", "3a", 0, 0, 0], ["Se", "3b", 0, 0, 0.5]], "relaxed_in": "r²SCAN", "starting_structure": "a measured one from the Crystallography Open Database"}, "values": {"is_altermagnet": false, "largest_spin_moment_within_a_sphere_μB": 5.09}, "ground_state": {"method": "r²SCAN", "program": "dft", "energy_above_hull_meV_per_atom": 0, "magnetic_order": "antiferromagnetic"}, "notes_on_the_results": {"notes": ["In the calculated order, spins are parallel out to 4.07 Å, and opposed in all of the Pu–Pu pairs at 4.26 Å and in all at 5.89 Å. The real crystal's pattern can be another.", "It isn't an altermagnet, since a translation takes one spin's atoms to the other's, which makes the two spins' bands the same at every k-point. None of the orders that were searched is one.", "The remaining notes are on the crystal's structure and ground state.", "Its volume ends 6% larger than in the measured structure from which it began, which is beyond the usual error.", "The crystal's relaxation began in space group Fm-3m with 2 atoms in the primitive cell, and didn't keep that symmetry."]}}